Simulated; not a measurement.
{"material": "amorphous Hf₇₆Y₁₈La₆ oxide", "nominal_atomic_percent": {"Hf": 26.39, "La": 2.08, "O": 65.28, "Y": 6.25}, "how_its_cells_were_made": "The learned potential PET-MAD-S 1.6 cooled 6 melts of about 98 atoms (starting temperature 4300 to 4500 K) at 94 to 300 K/ps, with its pressure corrected to DFT's, to 45% of their starting temperature, and then to 300 K in a few ps. VASP, in r²SCAN+rVV10 without spin, then relaxed each glass's atoms and volume at 0 K. Springs kept the hot anions from pairing. So fast a quench leaves more disorder than a real glass has, and the composition may really crystallise or unmix.", "cell": "Number 4 of 6. One cell's values scatter about the glass's.", "atoms_in_the_cell": {"Hf": 26, "La": 2, "O": 64, "Y": 6}, "structure": {"method": "A learned potential's quench, last relaxed in r²SCAN+rVV10 by our DFT code.", "cubic_cell_side_angstrom": 10.726, "positions_angstrom": {"Hf": [[0.24, 6.68, 4.91], [5.52, 1.18, 3.9], [1.71, 8.15, 7.66], [3.75, 1.01, 0.62], [6.84, 9.41, 9.44], [2.42, 3.67, 3.15], [9.19, 0.09, 3.46], [4.69, 3.5, 6.0], [9.36, 3.5, 5.05], [9.7, 4.63, 1.82], [3.66, 6.49, 5.46], [0.49, 10.56, 9.49], [7.37, 1.71, 7.13], [1.53, 4.23, 6.61], [6.61, 4.31, 3.34], [5.46, 8.98, 6.51], [6.65, 6.2, 0.6], [8.76, 9.24, 6.68], [7.51, 1.99, 0.75], [0.06, 0.8, 6.27], [4.04, 6.64, 2.07], [4.85, 6.02, 8.47], [0.46, 1.66, 1.36], [9.61, 7.27, 9.64], [5.2, 2.87, 9.18], [3.58, 8.54, 10.19]], "La": [[1.83, 5.22, 10.23], [2.66, 9.8, 3.95]], "O": [[0.44, 3.31, 2.93], [8.21, 8.21, 8.37], [0.45, 0.07, 2.73], [8.83, 8.91, 2.67], [4.08, 4.49, 9.59], [2.58, 7.95, 1.12], [6.65, 5.87, 9.34], [6.44, 2.55, 5.25], [5.25, 1.82, 7.39], [0.21, 3.69, 0.43], [4.92, 9.92, 0.03], [8.3, 3.82, 0.4], [7.7, 5.2, 4.97], [7.12, 0.04, 3.44], [7.14, 8.68, 5.46], [4.95, 5.01, 4.56], [9.13, 1.45, 1.92], [3.95, 2.57, 4.09], [3.54, 5.06, 6.96], [0.94, 4.06, 8.46], [2.92, 2.72, 6.53], [8.57, 3.36, 7.01], [10.43, 4.99, 5.91], [1.79, 0.23, 0.32], [6.79, 10.28, 7.52], [3.42, 8.46, 6.33], [6.46, 2.47, 2.52], [5.45, 2.14, 0.31], [9.2, 5.49, 8.81], [10.18, 6.37, 0.64], [2.46, 9.66, 8.86], [9.02, 1.5, 5.02], [0.48, 2.68, 5.68], [6.02, 7.52, 2.41], [4.49, 0.14, 2.44], [0.02, 9.29, 7.69], [10.09, 6.2, 3.21], [7.3, 2.28, 9.1], [2.53, 2.27, 1.63], [4.79, 10.58, 5.37], [10.18, 1.34, 10.3], [9.05, 0.51, 7.45], [3.1, 7.05, 8.85], [0.99, 1.15, 8.03], [1.67, 6.63, 6.37], [2.66, 5.17, 1.89], [5.88, 4.28, 7.54], [3.61, 1.63, 9.42], [10.34, 9.03, 10.54], [5.47, 6.85, 6.58], [7.45, 8.04, 0.12], [1.08, 8.15, 3.84], [5.4, 5.04, 1.81], [1.83, 10.72, 5.79], [0.69, 7.02, 8.97], [9.35, 7.41, 5.81], [8.61, 3.65, 3.23], [2.16, 5.06, 4.62], [5.23, 8.49, 8.6], [3.76, 7.58, 3.79], [9.92, 9.94, 5.18], [7.39, 0.04, 0.1], [7.82, 5.7, 2.18], [4.77, 6.97, 0.12]], "Y": [[7.77, 5.57, 7.19], [9.66, 3.35, 9.21], [6.52, 9.5, 1.79], [7.94, 7.22, 3.9], [3.15, 0.77, 7.4], [0.1, 8.2, 1.86]]}}, "density": {"method": "The volume that VASP's r²SCAN+rVV10 gave after the learned potential's quench.", "known_error": "It was 4% from the measured density (root mean square) in 45 oxide glasses and dense films.", "g_per_cm3": 8.71}, "thermal_conductivity": {"method": "Calculated by the harmonic theory of Allen and Feldman, in r²SCAN+rVV10 without spin, by our plane-wave PAW DFT code. That relaxed the cell's atoms again at its volume, to 0.003 eV/Å, and found its force constants by perturbation theory, at 500 eV and Γ. They were interpolated to 4×4×4 wavevectors, with the long-ranged forces of the Born charges. A mode's diffusivity sums its couplings to the others by the heat flux, and we gave that sum's delta function a Gaussian's standard deviation of 1.1 meV, which is four spacings of the lower half of the modes. The modes have Bose–Einstein statistics, and the structure is frozen at every temperature. Anharmonicity, the long free paths of sound waves, any electrons' heat and a film's interfaces are left out.", "known_error": "It usually reads low, and it failed its check on films. For about 55 bulk oxide glasses at room temperature, it gave a median 0.8 of the measured value, and 0.65 to 1.1 for eight in ten. About a quarter of those were measured as diffusivities, which we multiplied by our own heat capacities. For 19 oxide and nitride films the median was 0.8 too, but that range was 0.5 to 1.6, and it predicted the changes between one laboratory's films no better than assuming none. In–Zn and In–Ga–Zn oxides read 0.45 to 0.75, and no oxide of Hf or Zr could be checked. Other temperatures are nearly unchecked, and the cold values can be much lower still, as Si₃N₄'s was at 100 K.", "at_300_k_w_per_m_k": 0.853, "along_x_y_and_z_at_300_k_w_per_m_k": [0.82, 0.849, 0.892], "by_temperature_w_per_m_k": {"100 K": 0.43, "150 K": 0.59, "200 K": 0.709, "250 K": 0.794, "300 K": 0.853, "400 K": 0.927, "500 K": 0.967, "600 K": 0.991}}, "dielectric_response": {"method": "Perturbation theory in r²SCAN+rVV10 by our DFT code, on a shifted 2×2×2 mesh, with the ions' part from the harmonic modes at Γ. One soft mode can dominate that part in a cell.", "known_error": "These weren't themselves checked against measurements. In 356 oxide cells both constants were a median 2% above those of a method in VASP, whose static constant erred by about 25% against measured oxides. That one was 1.6 to 1.8 times too high for five of nine films with much La or Zr, and only 0.4 to 0.6 of the four highest measured constants, those of Nb₂O₅, SrTa₂O₆, LaLuO₃ and a bismuth borate.", "electronic_dielectric_constant": 4.37, "static_dielectric_constant": 21.4, "mean_born_charges_e": {"Hf": 4.96, "La": 4.32, "O": -2.52, "Y": 3.94}}, "notes_on_the_results": {"remarks": ["1 of the 6 melts showed Bragg peaks at first, and ended amorphous only when cooled again, faster."]}, "run_times": ["r²SCAN+rVV10 relaxation, perturbation theory with a field and Allen–Feldman sums in our DFT code (98 atoms): 739 s on 16 vCPUs (AMD EPYC)."]}